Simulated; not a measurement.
{"formula": "Li2BaHfS4", "space_group": "I-42m", "property": "effective masses", "method": {"name": "r²SCAN without spin–orbit coupling or phonons, as the bare bands' conductivity masses, averaged over each edge's carriers at 300 K", "program": "The DFT code and BoltzTraP2 26.3.1", "known_error": "In our tests against HSE06 with spin–orbit coupling, r²SCAN's mean masses were 8% off for the electrons of 12 semiconductors and 13% off for the holes of nine, which were mostly too light."}, "notes": ["A carrier's mass is the harmonic mean over directions.", "The distance to the next band is the least at one k-point, among the states within 0.1 eV of the edge.", "Coordinates of k are in the reciprocal axes of the conventional cell.", "The remaining notes are on the crystal's structure and ground state.", "The gap in r²SCAN is typically 20 to 30% too narrow, by our tests."], "structure": {"cell": {"a": 6.793, "c": 8.337}, "sites": [["Li", "4d", 0, 0.5, 0.25], ["Ba", "2a", 0, 0, 0], ["Hf", "2b", 0, 0, 0.5], ["S", "8i", 0.2018, 0.2018, 0.3324]], "relaxed_in": "r²SCAN", "starting_structure": "a calculated one from the Alexandria database"}, "values": {"electron_mass_mₑ": 0.91, "electron_masses_by_direction_mₑ": {"in the ab plane": 1.0, "along c": 0.76}, "electron_density_of_states_mass_mₑ": 2.2, "effective_density_of_conduction_states_at_300_K_per_cm3": 7.9e+19, "conduction_bottom_at": "near k = (0.67, 0, 0)", "distance_to_the_next_conduction_band_eV": 0.31, "hole_mass_mₑ": 1.2, "hole_masses_by_direction_mₑ": {"in the ab plane": 1.3, "along c": 1.0}, "hole_density_of_states_mass_mₑ": 1.1, "effective_density_of_valence_states_at_300_K_per_cm3": 3e+19, "valence_top_at": "zone-boundary point k = (0, 0, 1)", "distance_to_the_next_valence_band_eV": 0.31}, "ground_state": {"method": "r²SCAN", "program": "dft", "energy_above_hull_meV_per_atom": 71, "magnetic_order": "none"}, "run_times": {"this_property": ["r²SCAN single point with band energies (8 atoms, 75 k-points, bands at 40 k-points): 14 s on 4 vCPUs (Intel Xeon).", "r²SCAN single point with band energies, 4 runs (8 atoms, 75 k-points): from 8 s (bands at 231 k-points) to 20 s (bands at 320 k-points) on 16 vCPUs (Intel Xeon), summing to 56 s.", "BoltzTraP2, band interpolation and Boltzmann transport (8 atoms, 5 bands, 438 irreducible k-points): 7 s on 4 vCPUs (AMD EPYC).", "Together these used 16 vCPU-minutes."]}}